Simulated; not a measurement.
{"formula": "Li4ZrTiO6", "space_group": "C2", "property": "refractive index and optical absorption", "method": {"name": "r²SCAN by independent particles, moved to HSE06's gap, without excitons, local fields, phonons or spin–orbit coupling", "program": "dft", "known_error": "In our tests on 54 crystals with direct gaps over 1.2 eV, it missed the refractive index measured below the gap by 3% on average, while Abbe numbers were about a quarter too high, and absorption near the edge was often only half the measured."}, "notes": ["The onsets share the error of HSE06's gap. In our tests on 35 oxides of early transition metals to which it gave over 4 eV, HSE06's gap was always wider than the measured one, mostly an edge of absorption, by 1.0 eV on average.", "Coordinates of k are in the reciprocal axes of the conventional cell.", "The remaining notes are on the crystal's structure and ground state.", "In a wide-gap oxide of Ti, V, Nb, Ta, Mo or W, the gap in r²SCAN is typically 0 to 15% below the measured edge of absorption, by our tests."], "structure": {"cell": {"a": 5.229, "b": 9.084, "c": 5.127, "beta": 109.44}, "sites": [["Li", "2a", 0, 0, 0], ["Li", "2a", 0, 0.3149, 0], ["Li", "2a", 0, 0.6879, 0], ["Li", "2b", 0, 0.1654, 0.5], ["Zr", "2b", 0, 0.4992, 0.5], ["Ti", "2b", 0, 0.834, 0.5], ["O", "4c", 0.2226, 0.6719, 0.7354], ["O", "4c", 0.2364, 0.837, 0.2709], ["O", "4c", 0.2385, 0.982, 0.7298]], "relaxed_in": "r²SCAN", "starting_structure": "a calculated one from the Open Quantum Materials Database"}, "values": {"refractive_index_at_long_wavelengths": 1.97, "electronic_permittivity": 3.89, "refractive_index_at_589_nm": 2.01, "refractive_index_at_589_nm_by_polarisation": {"perpendicular to the ab plane": 1.95, "along b": 2.04, "along a": 2.05}, "birefringence_at_long_wavelengths": 0.094, "birefringence_at_589_nm": 0.103, "abbe_number": 33, "onset_of_direct_absorption_at_1_per_μm_eV": 5.3, "onset_above_band_gap_eV": 0.25, "onset_of_direct_absorption_at_10_per_μm_eV": 5.47, "direct_absorption_at_589_nm_per_μm": 0, "efficiency_of_an_ideal_solar_cell_0.5_μm_thick_by_direct_absorption_percent": 0.0}, "ground_state": {"method": "r²SCAN", "program": "dft", "energy_above_hull_meV_per_atom": 22, "magnetic_order": "none"}, "notes_on_the_results": {"notes": ["Every transition is moved up by 1.20 eV, which makes the least direct gap 5.12 eV, as in HSE06. The band gap in HSE06 is 5.05 eV, and without phonons nothing is absorbed between the two.", "The transition across r²SCAN's least direct gap, at the zone-boundary point k = (0, 1, 0), is weak: its Kane energy 2|p|²/m is 0.07 eV, as a mean over polarisations. The first transition at that point whose mean Kane energy is 1 eV or more lies 0.95 eV higher.", "Some polarisation reaches 1 per μm at 5.23 eV, and at 5.35 eV all of them do, a spread of 0.13 eV. The first polarisation lies at 54° from a and the last at 14° from a, 68° apart.", "Up to 12 eV, the mean ε₂, smoothed by 0.1 eV, has peaks of 5.1 at 6.1 eV, 7.2 at 8.6 eV and 5.1 at 11.5 eV."]}, "run_times": {"this_property": ["HSE06 single point with band energies (12 atoms, 40 k-points, bands at 6 k-points): 7 s on 16 vCPUs (AMD EPYC).", "r²SCAN single point with independent-particle optics (12 atoms, 135 k-points, 76 bands, k·p interpolation between the k-points): 84 s on 4 vCPUs (Intel Xeon).", "r²SCAN single point with independent-particle optics (12 atoms, 135 k-points, 1 k-point for the optics, 29 empty bands): 24 s on 4 vCPUs (Intel Xeon).", "Together these used 9.1 vCPU-minutes."]}}